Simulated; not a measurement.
{"formula": "LaScPt2Si2", "space_group": "P-3m1", "property": "relaxed structure and formation energy", "method": {"name": "r²SCAN", "program": "dft", "known_error": "On alloys and other crystals with few anions or none in our tests, it missed measured formation enthalpies by 0.05 eV per atom and volumes by 1.5% on average. Its competing phases and elements may have used any of our builds. Put on one zero, their energies agreed within 0.13 meV per atom in nine of ten, but about one magnetic run in fifty ended in another state."}, "notes": ["A learned potential took the relaxation's first steps, and DFT finished it. No distortion of lower symmetry was looked for, except any that an order of spins or orbitals brings, so the crystal may be unstable against one.", "The values with spin–orbit coupling rest on a further run, with no atom moved. All the others leave it out.", "The hull is built from a list of measured and predicted phases of these elements, in the same method. Most of those were relaxed by a learned potential and then loosely by DFT, which in a few left the potential's cell as it was.", "In our tests the cohesive energies of 22 transition metals missed by 0.4 eV per atom on average, and a compound carries its elements' errors in proportion.", "The states at the Fermi level are averaged over about 0.1 eV.", "The formation energy is relative to double hcp La, hcp Sc (ferromagnetic in r²SCAN, unlike the real metal; the moments lower that metal by about 40 meV per Sc atom), fcc Pt and diamond Si.", "Our list of phases has no other structure of this formula, so none was compared."], "values": {"formation_energy_eV_per_atom": -1.252, "energy_above_hull_meV_per_atom": 9, "cohesive_energy_eV_per_atom": 6.03, "band_gap_eV": 0.0, "states_at_fermi_level_per_eV_per_atom": 0.34, "unenhanced_sommerfeld_coefficient_mJ_per_K2_per_mol_of_atoms": 0.8, "density_g_per_cm3": 9.06, "volume_Å3_per_atom": 19.24, "magnetic_order": "none", "formation_energy_with_spin_orbit_eV_per_atom": -1.244, "band_gap_with_spin_orbit_eV": 0.0, "states_at_fermi_level_with_spin_orbit_per_eV_per_atom": 0.34, "dimensions_of_bonding": 3, "is_polar": false, "nearest_neighbours_Å": {"Pt–Si": 2.48, "Sc–Pt": 2.84, "La–Si": 3.29}, "neighbours": {"La": "6 Si at 3.29 Å, 6 Pt at 3.33 Å and 2 Sc at 3.61 Å", "Sc": "6 Pt at 2.84 Å, 6 Si at 2.87 Å and 2 La at 3.61 Å", "Pt": "4 Si (3 at 2.48 and 1 at 2.83 Å), 3 Sc at 2.84 Å and 3 La at 3.33 Å", "Si": "4 Pt (3 at 2.48 and 1 at 2.83 Å), 3 Sc at 2.87 Å and 3 La at 3.29 Å"}, "shortest_distances_of_other_pairs_Å": {"Pt–Pt": 3.72, "Si–Si": 3.81}, "lowest_mixture_of_other_formulas": [{"formula": "LaPtSi", "space_group": "I4_1md", "share_of_atoms": 0.5, "formation_energy_eV_per_atom": -1.249, "structure_is_from": "the Materials Project"}, {"formula": "ScPtSi", "space_group": "Pnma", "share_of_atoms": 0.5, "formation_energy_eV_per_atom": -1.272, "structure_is_from": "the Materials Project"}], "energy_above_that_mixture_meV_per_atom": 9}, "structure": {"cell": {"a": 4.298, "c": 7.219}, "sites": [["La", "1a", 0, 0, 0], ["Sc", "1b", 0, 0, 0.5], ["Pt", "2d", "1/3", "2/3", 0.3085], ["Si", "2d", "1/3", "2/3", 0.6999]], "relaxed_in": "r²SCAN", "before_relaxation": {"source": "a calculated one from the Alexandria database", "space_group": "P-3m1", "cell": {"a": 4.314, "c": 7.198}, "sites": [["La", "1a", 0, 0, 0], ["Sc", "1b", 0, 0, 0.5], ["Pt", "2d", "1/3", "2/3", 0.3076], ["Si", "2d", "1/3", "2/3", 0.7029]]}}, "notes_on_the_results": {"notes": ["No lower state came from starting with parallel spins."]}, "run_times": {"relaxation_and_ground_state": ["The learned potential PET-MAD, first guess at the structure, which DFT may not use (6 atoms): 11 s on 4 vCPUs (Intel Xeon).", "r²SCAN single point, 5 runs (6 atoms): from 8 s (108 k-points, spin-polarised) to 13 s (972 k-points) on 4 vCPUs (AMD EPYC), summing to 50 s.", "r²SCAN relaxation (6 atoms, 375 k-points, 5 steps): 13 s on 4 vCPUs (AMD EPYC).", "r²SCAN relaxation (6 atoms, 972 k-points, 4 steps): 11 s on 16 vCPUs (AMD EPYC).", "r²SCAN single point with band energies (6 atoms, 450 k-points, bands at 237 k-points): 21 s on 4 vCPUs (AMD EPYC).", "r²SCAN single point with density of states (6 atoms, 196 k-points, 1,568-point k-mesh for the density of states): 12 s on 4 vCPUs (AMD EPYC).", "r²SCAN+SOC single point with density of states (6 atoms, 196 k-points, 1,568-point k-mesh for the density of states): 12 s on 16 vCPUs (AMD EPYC).", "Together these used 13 vCPU-minutes."]}}